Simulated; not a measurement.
{"film": "amorphous In–Ga–Zn oxide (In:Ga:Zn = 1:3:2)", "defect": "one added H", "series": "Added H atoms in amorphous In–Ga–Zn oxide (In:Ga:Zn = 1:3:2), from site to site", "method": "Plane-wave PAW DFT in our DFT code, at the one k-point (¼, ¼, ¼) and at the film's own fixed lattice. r²SCAN found the structures, with the middle of a smooth cutoff at 330 eV in the searches and then at 540 eV. HSE06, DD-PBE0 and HISS are single points at those structures, at 510 eV. DD-PBE0 has 1/ε∞ = 0.294 of exact exchange, by the film's calculated ε∞, and HISS is a double range-separated hybrid. An even number of electrons was relaxed without spin, and then tested for a lower magnetic state in r²SCAN, but in the hybrids only at saddles with a narrow gap. \"HSE06, relaxed\" is no single point, but has each structure converged again in HSE06. At each charge DFT relaxed starting structures about the site, and for a full shell that stayed there a learned potential proposed more. The lowest form at the site was taken, which needn't be the lowest in the cell. Where hops were searched, it then settled, step by step, into any lower minimum that it reaches with its electrons kept, either over less than 0.2 eV or, if that minimum is no hop away, by a way no higher than its lowest hop. Values are for the settled form unless they say otherwise. H was searched throughout one sphere, of radius 3.5 Å about an O, so its forms lie at different places. At +1 it's a hydroxyl. At −1 it was searched as H⁻ on metal, and separately as a hydroxyl beside two electrons that metals trap within 4.2 Å of the H, and a level takes the lower of those in each method unless it says otherwise. That second search mostly began by drawing two metals together as the O between them made way. It had no learned potential, hops or settling, so how fast its form arises is unknown, and charge 0 wasn't started from it. A hop moves an O or H by over 1.5 Å to another site, or changes what an H is bonded to. It keeps any trapped electrons at every minimum and saddle on its way, and in r²SCAN has a barrier back of at least 0.15 eV. Its barrier is r²SCAN's highest saddle over the start, with no zero-point energy or correction for images. Where it has several, those within 0.1 eV of that one were tested too, and some lower ones, as where its prefactor is large. Its rate adds the waiting time over any of them that lengthens the wait by a quarter or more in some method. An untested one may still be the slowest. A rate is along that one way, and counts no time in any minimum but the start. A hop's end may fall further. A single hop may be undone, so these aren't the activation energies of diffusion. Climbing-image nudged elastic bands (NEBs) ran towards the likeliest neighbouring minima. A saddle was sought at each hump, and any that converged was relaxed down both sides, until saddles, or NEBs with no hump, joined the two ends, or a few rounds had run. The lowest hops found are given, with each sort of end in turn. Rates are from harmonic transition-state theory with quantum modes and no thermal expansion, times Skodje and Truhlar's tunnelling factor for a parabolic barrier. A prefactor is one saddle's rate divided by exp(−barrier/kT), so it includes the zero-point energy, which the barrier leaves out. Every method's rate has r²SCAN's prefactor, in which any other mode within 15 cm⁻¹ of zero counts as 15. The modes are the whole cell's, at the lower cutoff. Structures and charges are r²SCAN's. In, Ga and Zn count as bonded to O within 2.65, 2.35 and 2.5 Å, and to H within 2.45, 2.2 and 2.25. A bond to O is broken or made if it passes that by 0.15 Å on both sides. Coordinates are in Å from the O, the vacant site, the H or the middle of two H.", "film's_making": "The film is modelled by 8 cubic, periodic and stoichiometric cells of 168 atoms, with no surface and no hydrogen of their own. A learned potential cooled each from a melt, at 10 K/ps from 1,900 to 700 K, at no pressure. r²SCAN relaxed the cells to zero pressure, though a cube keeps a shear stress of about 1 GPa, and aged them: it put a vacancy (neutral, and +2) or a proton at each O, or a hydride beside each metal atom, relaxed, undid that and relaxed again, and kept any form that was over 0.04 eV lower with no O–O or metal–metal bond. A wider search can still find lower ones. A sputtered or ALD film isn't made so, and its structure may differ.", "known_errors": "At 34 sites r²SCAN's search was repeated with twice the effort and another seed. Of their 50 lowest barriers, 37 stayed within 0.05 eV. The rest moved by a median of 24%, and three several-fold, mostly as the defect began in another form. At the full cutoff and with opposite finite differences, 12 hops' r²SCAN prefactors moved by 0.08 of a decade (root mean square; 20%), but the harmonic approximation itself wasn't tested. Converged again in cells eight times as large, in r²SCAN at the lower cutoff, 61 barriers moved by 0.10 eV (root mean square; 12% of their mean), and most where the defect rearranges the film widely. Nine more had saddles whose filled level lay over r²SCAN's conduction edge or within 0.3 eV of it, and at least four of those ionised. Even with their electrons kept at the defect, the nine fell by 25% on average (17% in HSE06 at those structures), and two by over 75%. At the same structures, 31 r²SCAN barriers differed in VASP by 0.05 eV (root mean square; 6%). Against the RPA at the same structures, 36 barriers of defects with H were on average 12% lower in r²SCAN, and 7 to 8% in HSE06 and DD-PBE0, while HISS's scattered by 12%. For 24 of bare vacancies, the root mean square difference was 5% in HSE06 and DD-PBE0, 10% in r²SCAN and 14% in HISS. ", "lab_check": "We found no measurement of single hops in a film, or of H⁻'s, so only H⁺'s long-range diffusion was tested. For H⁺ in crystalline In₂O₃, HSE06's diffusivity at 450 °C was 6 times the measured one, within our bar of 30 times, but its activation energy was 44% (0.21 eV) too high, which misses our bar of 25%. In amorphous InGaZnO₄, HSE06's diffusivity (a geometric mean of eight cells) was off from four measured ones by a factor of 12 (from the logarithms' root mean square), within the bar of 30, being about 12 times too low at 100 °C and 19 times too high at 400. Its activation energy was 54% (0.44 eV) over the slope through those four, which misses the bar of 25%, and the other methods' were 46 to 68% over. The search was widened after the first comparison, in which HSE06 had a factor of 14 and 61%. The four are from one study, by way of a later paper's figure, of films rich in H whose ratio we took to be 1:1:1, and don't lie on one line: deuterium's slope up to 200 °C is 0.89 eV, and H's from 300 °C is 1.29. In crystalline ZnO, where we set no bar as measured slopes disagree, HSE06's diffusivity at 300 °C was about 85 times two measured ones, which traps may lower. Models of films' anneals and transistors' drift that were built on like calculations have missed their tests against measurements.", "cell": {"atoms": "In12 Ga36 Zn24 O96", "side_Å": 12.89, "film's_density_g/cm³": 5.48}, "site": "cell 5, site 98, an O that was chosen at random, apart from its cell's others", "charges": [{"charge": "+1", "start": {"hydrogen_is": "a hydroxyl", "hydrogen": [{"nearest_O_Å": 0.974, "next_O_Å": 2.01, "between_those_O_Å": 2.95, "nearest_O's_metals": "Zn at 2.07 Å (4 O), In at 2.12 Å (5 O)", "Bader_charge_e": 0.58}]}, "search": "18 relaxations at neighbouring places, 31 NEBs and 40 saddles", "hops": [{"hop": "the proton moves to another O", "saddles_on_the_way": 3, "at_the_highest": "H turns on its O", "H_moves_Å": [3.04], "film's_change": {"furthest_move": "Ga by 0.77 Å", "move_over_0.5_Å": "1 Ga and 1 Zn", "bonds_broken": "1 Ga–O and 1 Zn–O", "bonds_made": "1 Ga–O"}, "saddle": {"its_unstable_mode_moves_most": "H", "hydrogen": [{"nearest_O_Å": 0.968, "next_O_Å": 2.48, "between_those_O_Å": 2.95, "nearest_O's_metals": "Zn at 2.02 Å (4 O), In at 2.20 Å (6 O)", "Bader_charge_e": 0.56}], "atoms_within_3.5_Å_of_the_moving_H_xyz": "H 0.00 0.00 0.00; O -0.23 0.92 0.21; Zn -0.42 0.66 2.21; O -1.84 -1.03 -1.31; In 0.88 1.88 -1.42; Zn -2.50 -0.35 0.42; O -1.58 -0.98 1.99; O 2.04 0.02 -1.90; O 1.44 0.24 2.51; O 1.10 -2.63 -0.94; O -0.62 1.38 -2.70; Ga -1.16 -0.32 -2.92; Zn -0.75 -2.93 -0.93; O -2.85 1.50 0.77; Ga -1.79 2.92 0.17; O 2.57 2.32 -0.37", "imaginary_wavenumber_cm⁻¹": 176}, "end": {"hydrogen_is": "a hydroxyl", "hydrogen": [{"nearest_O_Å": 0.972, "next_O_Å": 2.06, "between_those_O_Å": 3.03, "nearest_O's_metals": "Ga at 2.01 Å (5 O), Zn at 2.06 Å (4 O), In at 2.28 Å (6 O)", "Bader_charge_e": 0.57}]}, "end_over_the_start_eV": {"r²SCAN": 0.38, "HSE06": 0.37, "DD-PBE0": 0.34, "HISS": 0.25, "HSE06, relaxed": 0.37}, "barrier_eV": {"r²SCAN": 0.68, "HSE06": 0.68, "DD-PBE0": 0.65, "HISS": 0.55, "HSE06, relaxed": 0.68}, "barrier's_range_across_methods": {"eV": 0.14, "percent_of_their_mean": 21}, "zero-point_change_eV": 0.0, "other_saddles_that_slow_it": [{"over_r²SCAN's_highest_eV": {"r²SCAN": -0.06, "HSE06": -0.06, "DD-PBE0": -0.05, "HISS": -0.02}, "imaginary_wavenumber_cm⁻¹": 97, "zero-point_change_eV": 0.0, "prefactor_THz": {"100 °C": 5.3, "250 °C": 5.5, "400 °C": 5.6}}], "rates": {"100 °C": {"prefactor_THz": 3.3, "log10_of_the_rate_per_second": {"r²SCAN": 3.2, "HSE06": 3.3, "DD-PBE0": 3.7, "HISS": 5.0, "HSE06, relaxed": 3.3}, "range_in_decades": 1.8, "H's_rate_over_D's": 1.2}, "250 °C": {"prefactor_THz": 3.6, "log10_of_the_rate_per_second": {"r²SCAN": 5.9, "HSE06": 6.0, "DD-PBE0": 6.2, "HISS": 7.1, "HSE06, relaxed": 5.9}, "range_in_decades": 1.2, "H's_rate_over_D's": 1.1}, "400 °C": {"prefactor_THz": 3.8, "log10_of_the_rate_per_second": {"r²SCAN": 7.4, "HSE06": 7.4, "DD-PBE0": 7.6, "HISS": 8.3, "HSE06, relaxed": 7.4}, "range_in_decades": 1.0, "H's_rate_over_D's": 1.1}}, "notes": ["Its rates, and H's over D's (in r²SCAN), count the other saddle given too, while the barrier and the prefactor beside them are those of r²SCAN's highest alone. A height over it is from single points at both saddles, as the search left them, with spin tested only at a narrow gap. Relaxed HSE06 takes HSE06's."]}, {"hop": "the proton moves to another O", "saddles_on_the_way": 2, "H_moves_Å": [3.53], "film's_change": {"furthest_move": "Ga by 0.72 Å", "move_over_0.5_Å": "1 Ga", "bonds_broken": "1 Ga–O", "bonds_made": "1 Ga–O"}, "saddle": {"its_unstable_mode_moves_most": "H", "hydrogen": [{"nearest_O_Å": 1.145, "next_O_Å": 1.4, "between_those_O_Å": 2.54, "nearest_O's_metals": "Ga at 1.92 Å (4 O), Ga at 2.04 Å (4 O), Zn at 2.18 Å (4 O)", "Bader_charge_e": 0.61}], "atoms_within_3.5_Å_of_the_moving_H_xyz": "H 0.00 0.00 0.00; O 0.50 0.93 0.44; O -0.63 -1.16 -0.44; Ga 0.33 0.55 2.31; Ga 0.93 -1.50 -1.75; O -1.38 -0.21 2.11; Zn -1.15 2.29 0.00; O 0.48 0.03 -2.62; O 1.64 -2.22 -0.13; In -2.52 -1.09 0.55; O -2.33 1.23 -1.11; Ga 1.76 2.20 -0.54; Zn -1.48 0.21 -2.50; Ga 2.55 -1.18 1.13; Zn -0.03 -2.99 0.53; O 1.62 -0.78 2.63; O 0.16 2.93 -1.27; O 3.26 0.41 0.46", "imaginary_wavenumber_cm⁻¹": 628}, "end": {"hydrogen_is": "a hydroxyl", "hydrogen": [{"nearest_O_Å": 0.975, "next_O_Å": 2.27, "between_those_O_Å": 3.06, "nearest_O's_metals": "Ga at 1.96 Å (4 O), Ga at 2.05 Å (4 O), Zn at 2.26 Å (4 O)", "Bader_charge_e": 0.59}]}, "end_over_the_start_eV": {"r²SCAN": 0.67, "HSE06": 0.62, "DD-PBE0": 0.59, "HISS": 0.52, "HSE06, relaxed": 0.62}, "barrier_eV": {"r²SCAN": 0.87, "HSE06": 0.93, "DD-PBE0": 0.96, "HISS": 1.04, "HSE06, relaxed": 0.89}, "barrier's_range_across_methods": {"eV": 0.17, "percent_of_their_mean": 18}, "zero-point_change_eV": -0.13, "rates": {"100 °C": {"prefactor_THz": 450.0, "log10_of_the_rate_per_second": {"r²SCAN": 2.9, "HSE06": 2.1, "DD-PBE0": 1.7, "HISS": 0.6, "HSE06, relaxed": 2.6}, "range_in_decades": 2.3, "H's_rate_over_D's": 3.6}, "250 °C": {"prefactor_THz": 150.0, "log10_of_the_rate_per_second": {"r²SCAN": 5.8, "HSE06": 5.2, "DD-PBE0": 4.9, "HISS": 4.1, "HSE06, relaxed": 5.6}, "range_in_decades": 1.6, "H's_rate_over_D's": 2.5}, "400 °C": {"prefactor_THz": 81.0, "log10_of_the_rate_per_second": {"r²SCAN": 7.4, "HSE06": 7.0, "DD-PBE0": 6.7, "HISS": 6.1, "HSE06, relaxed": 7.3}, "range_in_decades": 1.3, "H's_rate_over_D's": 2.1}}}, {"hop": "the proton moves to another O", "saddles_on_the_way": 2, "H_moves_Å": [2.68], "film's_change": {"furthest_move": "Ga by 0.75 Å", "move_over_0.5_Å": "1 Ga, 1 In and 1 O", "bonds_broken": "1 In–O and 1 Ga–O", "bonds_made": "1 In–O and 1 Ga–O"}, "saddle": {"its_unstable_mode_moves_most": "H", "hydrogen": [{"nearest_O_Å": 1.223, "next_O_Å": 1.27, "between_those_O_Å": 2.45, "nearest_O's_metals": "Ga at 1.88 Å (4 O), Zn at 1.98 Å (4 O), Zn at 2.20 Å (5 O)", "Bader_charge_e": 0.62}], "atoms_within_3.5_Å_of_the_moving_H_xyz": "H 0.00 0.00 0.00; O 0.50 -0.38 1.05; O -0.93 0.42 -0.77; Zn -1.67 -0.08 1.08; Zn 1.25 1.26 1.87; In 0.15 1.01 -2.58; O 0.39 2.65 0.78; O 1.84 1.47 -1.56; Ga 1.12 -1.91 1.95; Ga -2.26 1.95 -0.99; O -2.45 -1.86 0.80; O -1.73 1.09 2.63; O 0.32 -3.22 0.84; Ga 1.88 2.78 -0.32", "imaginary_wavenumber_cm⁻¹": 1216}, "end": {"hydrogen_is": "a hydroxyl", "hydrogen": [{"nearest_O_Å": 0.972, "next_O_Å": 2.3, "between_those_O_Å": 3.12, "nearest_O's_metals": "Ga at 1.91 Å (4 O), Zn at 2.10 Å (4 O), Zn at 2.13 Å (4 O)", "Bader_charge_e": 0.61}]}, "end_over_the_start_eV": {"r²SCAN": 0.08, "HSE06": 0.06, "DD-PBE0": 0.04, "HISS": -0.02, "HSE06, relaxed": 0.06}, "barrier_eV": {"r²SCAN": 1.03, "HSE06": 1.07, "DD-PBE0": 1.09, "HISS": 1.1, "HSE06, relaxed": 1.07}, "barrier's_range_across_methods": {"eV": 0.07, "percent_of_their_mean": 7}, "zero-point_change_eV": -0.14, "rates": {"100 °C": {"prefactor_THz": 1500.0, "log10_of_the_rate_per_second": {"r²SCAN": 1.2, "HSE06": 0.7, "DD-PBE0": 0.5, "HISS": 0.3, "HSE06, relaxed": 0.7}, "range_in_decades": 1.0, "H's_rate_over_D's": 7.6}, "250 °C": {"prefactor_THz": 260.0, "log10_of_the_rate_per_second": {"r²SCAN": 4.5, "HSE06": 4.1, "DD-PBE0": 3.9, "HISS": 3.8, "HSE06, relaxed": 4.1}, "range_in_decades": 0.7, "H's_rate_over_D's": 3.7}, "400 °C": {"prefactor_THz": 120.0, "log10_of_the_rate_per_second": {"r²SCAN": 6.3, "HSE06": 6.0, "DD-PBE0": 5.9, "HISS": 5.8, "HSE06, relaxed": 6.0}, "range_in_decades": 0.5, "H's_rate_over_D's": 2.7}}}]}, {"charge": "−1", "start": {"hydrogen_is": "H on metal", "hydrogen": [{"nearest_O_Å": 2.555, "its_metals": "Zn at 1.58 Å (4 O)", "Bader_charge_e": -0.45}]}, "search": "40 relaxations at neighbouring places, 18 NEBs and 24 saddles", "ionising": "It can give electrons to the conduction band, as it becomes a hydroxyl. In r²SCAN the lowest such way found has its top 1.42 eV over the start. That is only an upper bound, and has no rate, since the band lies well over its true edge at this k-point.", "hops": [{"hop": "H moves among the metals", "saddles_on_the_way": 1, "H_moves_Å": [2.58], "film's_change": {"furthest_move": "O by 0.88 Å", "move_over_0.5_Å": "4 O", "bonds_broken": "3 Ga–O and 1 Zn–O", "bonds_made": "1 In–O and 2 Zn–O"}, "saddle": {"its_unstable_mode_moves_most": "H", "hydrogen": [{"nearest_O_Å": 2.3, "its_metals": "Ga at 1.68 Å (4 O), In at 2.05 Å (5 O)", "Bader_charge_e": -0.44}], "atoms_within_3.5_Å_of_the_moving_H_xyz": "H 0.00 0.00 0.00; Ga 1.63 -0.20 -0.37; In -0.45 -1.87 0.71; O 0.88 0.43 -2.08; O 1.41 -1.13 1.46; O -2.10 -1.24 -0.40; Zn -1.03 2.56 0.39; O 2.52 1.39 -0.30; O -2.44 1.28 0.91; Zn 0.76 -0.06 2.90; O -1.32 -1.30 2.57; Ga -3.24 0.21 -0.45; O -0.49 2.88 -1.64; O 2.91 -1.53 -0.82; Ga 0.26 -0.64 -3.41", "imaginary_wavenumber_cm⁻¹": 66}, "end": {"hydrogen_is": "H on metal", "hydrogen": [{"nearest_O_Å": 2.283, "its_metals": "Ga at 1.59 Å (3 O), In at 2.00 Å (5 O)", "Bader_charge_e": -0.41}]}, "end_over_the_start_eV": {"r²SCAN": 0.22, "HSE06": 0.18, "DD-PBE0": 0.14, "HISS": 0.01, "HSE06, relaxed": 0.19}, "barrier_eV": {"r²SCAN": 0.54, "HSE06": 0.57, "DD-PBE0": 0.58, "HISS": 0.61, "HSE06, relaxed": 0.58}, "barrier's_range_across_methods": {"eV": 0.07, "percent_of_their_mean": 12}, "zero-point_change_eV": 0.0, "rates": {"100 °C": {"prefactor_THz": 1.9, "log10_of_the_rate_per_second": {"r²SCAN": 5.0, "HSE06": 4.5, "DD-PBE0": 4.4, "HISS": 4.0, "HSE06, relaxed": 4.5}, "range_in_decades": 1.0, "H's_rate_over_D's": 1.0}, "250 °C": {"prefactor_THz": 1.9, "log10_of_the_rate_per_second": {"r²SCAN": 7.1, "HSE06": 6.7, "DD-PBE0": 6.6, "HISS": 6.4, "HSE06, relaxed": 6.7}, "range_in_decades": 0.7, "H's_rate_over_D's": 1.0}, "400 °C": {"prefactor_THz": 1.8, "log10_of_the_rate_per_second": {"r²SCAN": 8.2, "HSE06": 8.0, "DD-PBE0": 7.9, "HISS": 7.7, "HSE06, relaxed": 7.9}, "range_in_decades": 0.5, "H's_rate_over_D's": 1.0}}}, {"hop": "H moves among the metals", "saddles_on_the_way": 2, "H_moves_Å": [3.19], "film's_change": {"furthest_move": "O by 1.23 Å", "move_over_0.5_Å": "3 O and 1 Zn", "bonds_broken": "1 Ga–O and 2 Zn–O", "bonds_made": "1 In–O, 1 Ga–O and 1 Zn–O"}, "saddle": {"its_unstable_mode_moves_most": "H", "hydrogen": [{"nearest_O_Å": 2.366, "its_metals": "Zn at 1.67 Å (3 O), Zn at 1.88 Å (3 O)", "Bader_charge_e": -0.44}], "atoms_within_3.5_Å_of_the_moving_H_xyz": "H 0.00 0.00 0.00; Zn 0.33 1.01 1.29; Zn -0.20 0.25 -1.86; Ga -1.76 -1.20 0.56; O 1.19 1.58 -1.30; O -1.16 -0.26 2.07; O -2.50 -0.29 -0.86; O 2.23 -1.12 -0.99; O -0.65 -2.68 0.45; O -0.17 -1.67 -2.45; O -0.80 2.56 1.75; O 1.79 2.20 1.99", "imaginary_wavenumber_cm⁻¹": 70}, "end": {"hydrogen_is": "H on metal", "hydrogen": [{"nearest_O_Å": 2.399, "its_metals": "Zn at 1.65 Å (4 O), Ga at 1.76 Å (4 O)", "Bader_charge_e": -0.47}]}, "end_over_the_start_eV": {"r²SCAN": 0.56, "HSE06": 0.58, "DD-PBE0": 0.6, "HISS": 0.6, "HSE06, relaxed": 0.59}, "barrier_eV": {"r²SCAN": 0.72, "HSE06": 0.69, "DD-PBE0": 0.69, "HISS": 0.67, "HSE06, relaxed": 0.7}, "barrier's_range_across_methods": {"eV": 0.05, "percent_of_their_mean": 7}, "zero-point_change_eV": 0.02, "rates": {"100 °C": {"prefactor_THz": 1.3, "log10_of_the_rate_per_second": {"r²SCAN": 2.4, "HSE06": 2.8, "DD-PBE0": 2.7, "HISS": 3.0, "HSE06, relaxed": 2.7}, "range_in_decades": 0.6, "H's_rate_over_D's": 1.1}, "250 °C": {"prefactor_THz": 1.4, "log10_of_the_rate_per_second": {"r²SCAN": 5.2, "HSE06": 5.5, "DD-PBE0": 5.5, "HISS": 5.7, "HSE06, relaxed": 5.4}, "range_in_decades": 0.5, "H's_rate_over_D's": 1.1}, "400 °C": {"prefactor_THz": 1.4, "log10_of_the_rate_per_second": {"r²SCAN": 6.8, "HSE06": 7.0, "DD-PBE0": 7.0, "HISS": 7.1, "HSE06, relaxed": 6.9}, "range_in_decades": 0.4, "H's_rate_over_D's": 1.1}}}]}], "note_on_the_runs": "A run of rough relaxations has up to four, with the time of all and the steps of the longest.", "run_times": ["rough r²SCAN relaxations of a search, in our DFT code, 17 runs (169 atoms): 119 to 659 s each on 8 vCPUs (AMD EPYC).", "rough r²SCAN bands, with their saddles and descents, in our DFT code, 49 runs (169 atoms): 177 to 2,428 s each on 8 vCPUs (AMD EPYC, Intel Xeon).", "r²SCAN saddle search and single point, in our DFT code, 6 runs (169 atoms): 281 to 448 s each on 8 vCPUs (AMD EPYC).", "single points in HSE06, DD-PBE0, HISS, with the search for lower states, in our DFT code, 10 runs (169 atoms): 36 to 67 s each on one H200.", "HSE06 saddle search and single point, in our DFT code (169 atoms): 30 s on one H100.", "r²SCAN relaxation and single point, in our DFT code, 5 runs (169 atoms): 223 to 384 s each on 8 vCPUs (AMD EPYC).", "HSE06 relaxation and single point, in our DFT code, 5 runs (169 atoms): 21 to 30 s each on one H200.", "the whole cell's rough r²SCAN force constants, by finite differences, in our DFT code, 7 runs (169 atoms): 163 to 216 s each on one H200.", "HSE06 saddle search and single point, in our DFT code, 4 runs (169 atoms): 31 to 104 s each on one H200.", "the whole cell's rough r²SCAN force constants, by finite differences, in our DFT code (169 atoms): 190 s on one H100.", "single points in r²SCAN, HSE06, DD-PBE0, HISS, with the search for lower states, in our DFT code, 2 runs (169 atoms): 46 to 59 s each on one H100."]}